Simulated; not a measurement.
{"formula": "Ra3Co(CN)3", "space_group": "P6_3/m", "property": "electric field gradients and quadrupole couplings", "method": {"name": "r²SCAN", "program": "dft", "known_error": "In our tests on 74 crystals, 83 quadrupole couplings of various elements lay typically 10% from the measured ones, and within 25% four times in five, though small ones can be far off."}, "notes": ["The gradients are for atoms at rest. Vzz is the tensor's principal value of largest size. A coupling is the size of eQVzz/h, for the isotope's tabulated quadrupole moment Q (Stone, IAEA, INDC(NDS)-0833, 2021).", "We haven't compared a gradient at Ra with measurement, so the known error doesn't cover it.", "The values leave out spin–orbit coupling.", "The remaining notes are on the crystal's structure and ground state.", "Nearly all the compounds of Ra from which the hull is built are copies of like elements' compounds, so a missing competing phase is likelier than usual."], "caution": "Some of these results are doubtful; see the notes after them.", "structure": {"cell": {"a": 9.259, "c": 5.966}, "sites": [["Ra", "6h", 0.3796, 0.0726, 0.25], ["Co", "2c", "1/3", "2/3", 0.25], ["C", "6h", 0.1596, 0.6943, 0.25], ["N", "6h", 0.0378, 0.7155, 0.25]], "relaxed_in": "r²SCAN", "starting_structure": "a guess, made by putting other elements into another crystal's structure, with its cell estimated from like compounds, by learned potentials and a fit to DFT's volumes"}, "values": {"sites": {"Ra": {"Vzz_1e21_V_per_m2": 25.5, "asymmetry": 0.35}, "Co": {"Vzz_1e21_V_per_m2": 1.19, "asymmetry": 0.0, "Vzz_axis": "along c", "isotope": "59Co", "quadrupole_coupling_size_MHz": 12.0, "highest_NQR_line_MHz": 2.58}, "C": {"Vzz_1e21_V_per_m2": -5.43, "asymmetry": 0.19}, "N": {"Vzz_1e21_V_per_m2": -3.44, "asymmetry": 0.98, "isotope": "14N", "quadrupole_coupling_size_MHz": 1.7, "highest_NQR_line_MHz": 1.69}}}, "ground_state": {"method": "r²SCAN", "program": "dft", "energy_above_hull_meV_per_atom": 0, "magnetic_order": "none"}, "notes_on_the_results": {"notes": ["By Löwdin's projections, Co's d orbitals hold 7.77 electrons, and dxy + dx²−y² − (dxz + dyz)/2 − dz² is −0.43, with z along the axis of Vzz. These counts move charge from anions to cations, so they compare only between sites with like neighbours, and to about 0.03 electron. A positive imbalance makes Vzz more positive, but uneven p orbitals, which aren't counted, often outweigh it.", "Where the asymmetry is near 1, Vzz's sign and axis say little.", "The remaining notes are on the crystal's structure and ground state.", "At its size, the gap in r²SCAN is typically 20 to 40% too narrow, by our tests, and can be under half the real one."]}, "run_times": {"this_property": ["r²SCAN single point with electric field gradients (20 atoms, 112 k-points): 47 s on 4 vCPUs (Intel Xeon).", "r²SCAN single point (20 atoms, 112 k-points): 88 s on 4 vCPUs (Intel Xeon).", "Together these used 9.0 vCPU-minutes."]}}